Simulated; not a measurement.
{"formula": "Pd4Cu4Ag", "space_group": "P-1", "property": "orbital make-up of the electronic states", "method": {"name": "r²SCAN, with Löwdin's projections of the states", "program": "our DFT code", "known_error": "In our tests on 61 crystals, our DFT code and VASP agreed within 0.05 eV on a centre and 1 point on a share nine times in ten, but another choice of orbitals often changes a share by 10 to 60% of itself, and typically moves a centre by 0.1 eV, or by 0.3 for an early metal's d and 0.7 for a metal's p."}, "notes": ["Our DFT code projects the states on free atoms' orbitals, made orthogonal by Löwdin's method, and our own script averages over energy, so counts and shares are approximate.", "A shell's centre is the mean energy of the middle 80% of its filled states, over all its element's atoms, and its marks are the means around their 10% and 90% points. Its count includes its share of the bonds, so a formally empty shell has one too.", "Energies are from the Fermi level, and states are counted down to −12 eV. A shell may have gaps between its marks, so its centre is a mean and needn't be a level. Weight in a distant band can pull a mark far out, and the centre too.", "Densities of states are of both spins, and are converged to about 5%, except beside narrow peaks and in dips. Those at the Fermi level are averaged over about 0.1 eV, so beside a steep edge they take in its tail.", "The rest of the states lies in shells that aren't named, such as most elements' outer s, or in no orbital, as between the atoms. Most metals' empty p shells aren't projected on, so their neighbours' counts and shares take in part of that weight."], "structure": {"cell": {"a": 4.608, "b": 4.639, "c": 6.122, "alpha": 74.31, "beta": 81.57, "gamma": 81.22}, "sites": [["Pd", "2i", 0.1081, 0.5695, 0.7686], ["Pd", "2i", 0.3432, 0.6862, 0.3271], ["Cu", "2i", 0.227, 0.1162, 0.5459], ["Cu", "2i", 0.4442, 0.2355, 0.1143], ["Ag", "1a", 0, 0, 0]], "relaxed_in": "r²SCAN", "starting_structure": "a calculated one from the Alexandria database"}, "values": {"filled_shells": {"Pd 4d": {"electrons_per_atom": 9.5, "centre_eV": -2.54, "lower_mark_eV": -4.7, "upper_mark_eV": -0.7}, "Cu 3d": {"electrons_per_atom": 9.8, "centre_eV": -2.22, "lower_mark_eV": -3.8, "upper_mark_eV": -1.0}, "Ag 4d": {"electrons_per_atom": 9.8, "centre_eV": -4.69, "lower_mark_eV": -5.6, "upper_mark_eV": -2.2}}, "states_at_the_fermi_level_per_eV_per_atom": 0.31, "mean_states_per_eV_per_atom_in_ranges_from_the_fermi_level": {"−1.5 to 0 eV": 1.65, "−0.3 to 0 eV": 0.42, "0 to 0.3 eV": 0.29, "0 to 1.5 eV": 0.28}, "shares_at_the_fermi_level_percent": {"Pd 4d": 47, "Cu 3d": 16, "Ag 4d": 2, "the rest": 36}, "states_at_the_fermi_level_per_eV_per_atom_of_its_element": {"Pd 4d": 0.33, "Cu 3d": 0.11, "Ag 4d": 0.053}}, "ground_state": {"method": "r²SCAN", "program": "our DFT code", "energy_above_hull_meV_per_atom": 47, "magnetic_order": "none"}, "notes_on_the_results": {"notes": ["Within 1.5 eV of the Fermi level the density of states, per eV and atom and averaged over about 0.1 eV, is highest (2.35) at −1.25 eV. Within 1.5 eV of the Fermi level it is lowest (0.26) at the upper end of that range."]}, "run_times": {"this_property": ["Our DFT code, r²SCAN single point with density of states (9 atoms, 384 k-points, 2,475-point k-mesh for the density of states): 76 s on 16 vCPUs (AMD EPYC)."]}}